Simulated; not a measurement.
{"formula": "Ca6IrPt", "space_group": "P-31c", "property": "optical response and colour of a metal", "method": {"name": "r²SCAN", "program": "dft", "known_error": "In our tests on 21 metals, its reflectance near 633 nm missed the measured one by 4 percentage points in the median, but by 19 to 28 in copper, TiN and AuAl₂, and in an earlier test by 38 in VN."}, "notes": ["The spectrum is that of independent particles, without local fields or spin–orbit coupling. The free electrons' damping isn't calculated, but taken as 0.1 eV. The transitions between bands are smeared by 0.1 eV, and their lifetimes, which would smooth peaks and dips, are left out.", "A reflectance is a flat surface's at normal incidence, and the colour is that of its mirror reflection in daylight. They and ε are means over polarisations. The film is free-standing and has that mean ε, and the sunlight is AM1.5G. The sphere is far smaller than the wavelength, and a value for a range is a mean over photon energy.", "The lowest plasmon is taken as the first energy at which ε₁ rises through zero with an ε₂ under 2, or under 5 if that zero is sharp. The strongest peak of energy loss can lie far higher. Over 8 eV ε₁ often grazes zero, so the plasmon can be many eV wide, and another zero could have counted. Its energy hasn't been tested against measurement."], "values": {"unscreened_plasma_energy_of_free_electrons_eV": 2.3, "polarisation_of_plasmon_and_onset": "none, as they are those of the mean ε", "lowest_plasmon_eV": 9.92, "interband_onset_eV": null, "reflectance_percent": {"450 nm": 44, "550 nm": 55, "633 nm": 58, "650 nm": 59}, "permittivity_at_633_nm": {"ε1": -5.7, "ε2": 8.2}, "interband_ε2": {"0.5 eV": 62, "0.75 eV": 35, "1 eV": 32, "1.25 eV": 23, "1.5 eV": 15, "2 eV": 7.9, "3 eV": 4.4, "5 eV": 3.0}, "plasmonic_quality_−ε1/ε2_at_633_nm": 0.69, "colour_CIELAB": {"L*": 79, "a*": -1, "b*": 10, "C*": 10}, "sunlight_absorbed_by_an_opaque_piece_percent": 41, "daylight_through_a_10_nm_film_percent": 49, "width_of_hyperbolic_range_eV": 0.0, "absorption_of_a_small_sphere_in_water_um2_per_um3": {"400 to 700 nm": 43, "700 to 1350 nm": 7.3}, "mean_interband_ε2_from_800_to_2500_nm": 31}, "structure": {"cell": {"a": 6.852, "c": 13.388}, "sites": [["Ca", "12i", 0.0071, 0.3305, 0.1225], ["Ir", "2b", 0, 0, 0], ["Pt", "2c", "1/3", "2/3", 0.25]], "relaxed_in": "r²SCAN", "starting_structure": "a calculated one from the Alexandria database"}, "ground_state": {"method": "r²SCAN", "program": "dft", "energy_above_hull_meV_per_atom": 53, "magnetic_order": "none"}, "notes_on_the_results": {"notes": ["The mean ε₁ first rises through zero at 4.69 eV, but with an ε₂ of 3.0 that is too damped to count as a plasmon. With such a loss a zero counts only if its width is under a fifth of its energy, and this one's width is more than that energy. The lowest zero that is sharp, or has little loss, is the plasmon at 9.92 eV.", "The mean ε₂ of the transitions between bands is already over 1 at 0.3 eV, the lowest energy that is looked at, so no onset is given. A clear window, in which it stays under 1 just above the plasmon, is looked for only where the plasmon lies under 5 eV.", "At 633 nm, by axis, ε is −6.9 + 7.9i across c and −3.3 + 8.8i along c. Depending on the polarisation, it reflects 62% across c and 50% along c, a contrast of 12 points.", "The absorption of a small sphere of it in water has no strong, clear peak between 0.5 and 5 eV. The sphere's plasmon needs ε₁ near −3.5 and a small ε₂.", "From 5.57 eV to 5.99 eV, ε₁ is negative for one polarisation and positive for another, and that is the widest of several such stretches. But to count as hyperbolic it has to be larger in size than ε₂ in both, and no such range is 0.05 eV wide. Within that stretch it comes nearest at 5.75 eV, where ε is −0.31 + 2.6i across c and 0.35 + 2.9i along c."]}, "run_times": {"this_property": ["r²SCAN single point with independent-particle optics (16 atoms, 150 k-points, 75-point k-mesh for the optics, 320 bands, k·p interpolation between the k-points): 61 s on 16 vCPUs (AMD EPYC)."]}}